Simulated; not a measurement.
{"formula": "Rh4Pt5Zn", "space_group": "P4/mmm", "property": "optical response and colour of a metal", "method": {"name": "r²SCAN", "program": "dft", "known_error": "In our tests on 21 metals, its reflectance near 633 nm missed the measured one by 4 percentage points in the median, but by 19 to 28 in copper, TiN and AuAl₂, and in an earlier test by 38 in VN."}, "notes": ["The spectrum is that of independent particles, without local fields or spin–orbit coupling. The free electrons' damping isn't calculated, but taken as 0.1 eV. The transitions between bands are smeared by 0.1 eV, and their lifetimes, which would smooth peaks and dips, are left out.", "A reflectance is a flat surface's at normal incidence, and the colour is that of its mirror reflection in daylight. They and ε are means over polarisations. The film is free-standing and has that mean ε, and the sunlight is AM1.5G. The sphere is far smaller than the wavelength, and a value for a range is a mean over photon energy.", "These are the figures of the magnetic order that is given, and can change much with that order. The plasma energy and colour can be far off if the moments are false.", "The lowest plasmon is taken as the first energy at which ε₁ rises through zero with an ε₂ under 2, or under 5 if that zero is sharp.", "The remaining notes are on the crystal's structure and ground state.", "The magnetic orders were compared without spin–orbit coupling, which is strong on Rh, and can change which is lowest.", "r²SCAN can give a metal moments that are too large, or that the real one lacks, and can choose the wrong order."], "structure": {"cell": {"a": 2.747, "c": 19.186}, "sites": [["Rh", "2g", 0, 0, 0.1008], ["Rh", "2g", 0, 0, 0.3012], ["Pt", "1c", 0.5, 0.5, 0], ["Pt", "2h", 0.5, 0.5, 0.2011], ["Pt", "2h", 0.5, 0.5, 0.4038], ["Zn", "1b", 0, 0, 0.5]], "relaxed_in": "r²SCAN", "starting_structure": "a calculated one from the Alexandria database"}, "values": {"unscreened_plasma_energy_of_free_electrons_eV": 5.6, "least_unscreened_plasma_energy_over_polarisations_eV": 3.86, "polarisation_of_plasmon_and_onset": "across c", "lowest_plasmon_eV": null, "interband_onset_eV": null, "reflectance_percent": {"450 nm": 71, "550 nm": 75, "633 nm": 76, "650 nm": 77}, "permittivity_at_633_nm": {"ε1": -23, "ε2": 25}, "interband_ε2": {"0.5 eV": 220, "0.75 eV": 111, "1 eV": 61, "1.25 eV": 45, "1.5 eV": 35, "2 eV": 24, "3 eV": 13, "5 eV": 4.7}, "plasmonic_quality_−ε1/ε2_at_633_nm": 0.92, "colour_CIELAB": {"L*": 89, "a*": 0, "b*": 3, "C*": 3}, "sunlight_absorbed_by_an_opaque_piece_percent": 21, "daylight_through_a_10_nm_film_percent": 15, "width_of_hyperbolic_range_eV": 0.0, "absorption_of_a_small_sphere_in_water_um2_per_um3": {"400 to 700 nm": 9.8, "700 to 1350 nm": 2.0}, "mean_interband_ε2_from_800_to_2500_nm": 81}, "ground_state": {"method": "r²SCAN", "program": "dft", "energy_above_hull_meV_per_atom": 32, "magnetic_order": "antiferromagnetic"}, "notes_on_the_results": {"notes": ["The free electrons' plasma energy is 5.60 eV (6.3 across c and 3.9 along c). The plasmon is given for light polarised across c, where the crystal conducts best. That polarisation's ε₁ first rises through zero at 8.41 eV, but with an ε₂ of 3.0 that is too damped to count as a plasmon. With such a loss a zero counts only if its width is under a fifth of its energy, and this one's width is 5.14 eV. That polarisation has no plasmon up to 24 eV.", "For light polarised across c, the ε₂ of the transitions between bands is already over 1 at 0.3 eV, the lowest energy that is looked at, so no onset is given.", "The absorption of a small sphere of it in water has no strong, clear peak between 0.5 and 5 eV, but rises to 112 μm² per μm³ by 5 eV. The sphere's plasmon needs ε₁ near −3.5 and a small ε₂."]}, "run_times": {"this_property": ["r²SCAN single point with independent-particle optics (10 atoms, 676 k-points, 338-point k-mesh for the optics, 179 bands, k·p interpolation between the k-points, spin-polarised): 2.0 min on 16 vCPUs (Intel Xeon)."]}}